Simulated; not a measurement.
{"formula": "C13H15O4P", "space_group": "P2_1", "property": "band gap", "method": {"name": "HSE06, without phonons or spin–orbit coupling, but for the values that name the coupling", "program": "dft", "known_error": ""}, "notes": ["HSE06's band edges were sought on its k-mesh, at points where the ground state's bands lie at or near their edges, and where its own levels pointed to a narrower gap. So a place that symmetry doesn't fix is usually taken from those bands, and is only rough.", "Coordinates of k are in the reciprocal axes of the conventional cell."], "structure": {"cell": {"a": 7.974, "b": 6.075, "c": 12.285, "beta": 95.54}, "sites": [["C", "2a", 0.0295, 0, 0.1841], ["C", "2a", 0.0698, 0.2081, 0.3642], ["C", "2a", 0.0998, 0.0184, 0.3022], ["C", "2a", 0.132, 0.2255, 0.4721], ["C", "2a", 0.1534, 0.5799, 0.8383], ["C", "2a", 0.1942, 0.8493, 0.3519], ["C", "2a", 0.2306, 0.0557, 0.524], ["C", "2a", 0.2618, 0.8637, 0.4622], ["C", "2a", 0.2992, 0.0729, 0.6344], ["C", "2a", 0.3614, 0.6937, 0.514], ["C", "2a", 0.3968, 0.9046, 0.6806], ["C", "2a", 0.4275, 0.7131, 0.6205], ["C", "2a", 0.4585, 0.1024, 0.849], ["H", "2a", -0.0051, 0.3416, 0.3266], ["H", "2a", 0.036, 0.8277, 0.1589], ["H", "2a", 0.0454, 0.4766, 0.0771], ["H", "2a", 0.1059, 0.3714, 0.5185], ["H", "2a", 0.1633, 0.758, 0.8302], ["H", "2a", 0.2049, 0.5352, 0.9208], ["H", "2a", 0.2314, 0.5054, 0.7801], ["H", "2a", 0.2172, 0.7008, 0.306], ["H", "2a", 0.2742, 0.2204, 0.6796], ["H", "2a", 0.3277, 0.1303, 0.8644], ["H", "2a", 0.4138, 0.2041, 0.1613], ["H", "2a", 0.3862, 0.547, 0.468], ["H", "2a", 0.4657, 0.5726, 0.074], ["H", "2a", 0.5071, 0.5849, 0.6592], ["H", "2a", 0.5097, 0.2427, 0.8078], ["P", "2a", 0.1558, 0.1466, 0.0928], ["O", "2a", 0.1018, 0.0892, 0.9763], ["O", "2a", 0.1472, 0.398, 0.1186], ["O", "2a", 0.3458, 0.0847, 0.1235], ["O", "2a", 0.472, 0.9067, 0.7853]], "relaxed_in": "r²SCAN+rVV10", "starting_structure": "a measured one from the Crystallography Open Database"}, "values": {"band_gap_eV": 3.83, "gap_type": "indirect", "valence_top_at": "zone-boundary point k = (0.5, 0, −0.5)", "conduction_bottom_at": "zone-boundary point k = (0, 0, 0.5)", "least_direct_gap_eV": 3.87, "least_direct_gap_at": "near k = (0.17, 0, −0.45)", "band_gap_with_spin_orbit_eV": 3.83}, "ground_state": {"method": "r²SCAN+rVV10", "program": "dft", "energy_above_hull_meV_per_atom": 132, "band_gap_eV": 3.12, "magnetic_order": "none"}, "notes_on_the_results": {"notes": ["Spin–orbit coupling doesn't change the gap in r²SCAN on this structure, and so is taken not to change HSE06's.", "The remaining notes are on the crystal's structure and ground state.", "Its volume ends 5% smaller than in the measured structure from which it began. The calculation leaves out thermal and zero-point expansion."]}, "run_times": {"this_property": ["HSE06 single point with band energies (66 atoms, 12 k-points, bands at 7 k-points): 42 s on 16 vCPUs (AMD EPYC).", "r²SCAN single point, 2 runs (66 atoms): 11 s (18 k-points) and 28 s (72 k-points) on 16 vCPUs.", "r²SCAN single point with band energies, 3 runs (66 atoms, 18 k-points): from 15 s (bands at 11 k-points) to 36 s (bands at 57 k-points) on 16 vCPUs (AMD EPYC), summing to 77 s.", "r²SCAN+SOC single point with band energies (66 atoms, 18 k-points, with a search for the band edges over many further k-points): 2.2 min on 16 vCPUs (AMD EPYC).", "Together these used 77 vCPU-minutes.", "Of these, the runs added for a study of the band edges with spin–orbit coupling (methods run: r²SCAN, r²SCAN+SOC) used 66 vCPU-minutes.", "A calculation may also rest on runs that weren't added for it."]}}